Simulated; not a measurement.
{"formula": "ZrNiZn2", "space_group": "Pmmn", "property": "orbital make-up of the electronic states", "method": {"name": "r²SCAN, with Löwdin's projections of the states", "program": "our DFT code", "known_error": "In our tests on 61 crystals, our DFT code and VASP agreed within 0.05 eV on a centre and 1 point on a share nine times in ten, but another choice of orbitals often changes a share by 10 to 60% of itself, and typically moves a centre by 0.1 eV, or by 0.3 for an early metal's d and 0.7 for a metal's p."}, "notes": ["Our DFT code projects the states on free atoms' orbitals, made orthogonal by Löwdin's method, and our own script averages over energy, so counts and shares are approximate.", "A shell's centre is the mean energy of the middle 80% of its filled states, over all its element's atoms, and its marks are the means around their 10% and 90% points. Its count includes its share of the bonds, so a formally empty shell has one too.", "In our tests against measurement (in arXiv:1505.05245 and arXiv:2007.11150), r²SCAN put the d states of Zn and Cd 1.6 to 3.2 eV too high.", "Energies are from the Fermi level, and states are counted down to −12 eV, or −17 for Zr 4d and Zn 3d. A shell may have gaps between its marks, so its centre is a mean and needn't be a level. Weight in a distant band can pull a mark far out, and the centre too.", "Densities of states are of both spins, and are converged to about 5%, except beside narrow peaks and in dips. Those at the Fermi level are averaged over about 0.1 eV, so beside a steep edge they take in its tail.", "The rest of the states lies in shells that aren't named, such as most elements' outer s, or in no orbital, as between the atoms. Most metals' empty p shells aren't projected on, so their neighbours' counts and shares take in part of that weight."], "values": {"filled_shells": {"Zr 4d": {"electrons_per_atom": 3.4, "centre_eV": -2.01, "lower_mark_eV": -5.1, "upper_mark_eV": -0.3}, "Ni 3d": {"electrons_per_atom": 8.9, "centre_eV": -2.15, "lower_mark_eV": -3.1, "upper_mark_eV": -1.2}, "Zn 3d": {"electrons_per_atom": 9.9, "centre_eV": -7.42, "lower_mark_eV": -7.9, "upper_mark_eV": -6.9}}, "states_at_the_fermi_level_per_eV_per_atom": 0.57, "mean_states_per_eV_per_atom_in_ranges_from_the_fermi_level": {"−1.5 to 0 eV": 0.63, "−0.3 to 0 eV": 0.63, "0 to 0.3 eV": 0.59, "0 to 1.5 eV": 0.55}, "shares_at_the_fermi_level_percent": {"Zr 4d": 47, "Ni 3d": 17, "Zn 3d": 1, "the rest": 34}, "states_at_the_fermi_level_per_eV_per_atom_of_its_element": {"Zr 4d": 1.08, "Ni 3d": 0.4, "Zn 3d": 0.012}}, "structure": {"origin_choice": 2, "cell": {"a": 4.061, "b": 5.322, "c": 5.621}, "sites": [["Zr", "2a", 0.25, 0.25, 0.0767], ["Ni", "2b", 0.25, 0.75, 0.2351], ["Zn", "4e", 0.25, 0.4998, 0.6266]], "relaxed_in": "r²SCAN", "starting_structure": "a calculated one from the Alexandria database"}, "ground_state": {"method": "r²SCAN", "program": "our DFT code", "energy_above_hull_meV_per_atom": 36, "magnetic_order": "none"}, "notes_on_the_results": {"notes": ["Within 1.5 eV of the Fermi level the density of states, per eV and atom and averaged over about 0.1 eV, is highest (0.74) at −0.60 eV. Within 1.5 eV of the Fermi level it is lowest (0.35) at +1.40 eV.", "The remaining notes are on the crystal's structure and ground state.", "Another structure of this formula, one from Alexandria in space group Cmcm, lies 13 meV per atom below the crystal."]}, "run_times": {"this_property": ["Our DFT code, r²SCAN single point with density of states (8 atoms, 441 k-points, 2,496-point k-mesh for the density of states): 15 s on 16 vCPUs (AMD EPYC)."]}}